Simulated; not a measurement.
{"formula": "La2Pt4Ga3Bi", "space_group": "P-4m2", "property": "Bader charges", "method": {"name": "r²SCAN, with Bader's analysis of the density", "program": "our DFT code", "known_error": "In our tests on over 100 crystals, our DFT code's and VASP's mean charges of an element differed by 0.01 e in the median, and by about 0.3 e at most, in perchlorates, where our DFT code's match a calculation with all the electrons."}, "notes": ["Sites are numbered by element in the order of the structure's list, and are given only where an element's atoms differ by 0.05 e or more.", "A Bader charge is not an oxidation state: in a salt it's usually smaller, and in an alloy it also counts how the atoms share the space.", "Our own script averages the atoms' charges, and gives any maximum of the density on a bond between two like atoms of a non-metal or metalloid to those atoms.", "Electrons between the atoms, as in an electride, count as an atom's unless the density has a maximum there.", "The values leave out spin–orbit coupling."], "values": {"mean_charges_e": {"La": 1.69, "Pt": -1.23, "Ga": 0.44, "Bi": 0.24}, "charges_of_unlike_sites_e": {"Pt1": -1.07, "Pt2": -1.07, "Pt3": -1.39, "Ga1": 0.3, "Ga2": 0.5}, "mean_basin_volumes_Å3": {"La": 21.7, "Pt": 24.6, "Ga": 14.5, "Bi": 23.0}}, "structure": {"cell": {"a": 4.444, "c": 10.56}, "sites": [["La", "2g", 0, 0.5, 0.2373], ["Pt", "1a", 0, 0, 0], ["Pt", "1b", 0.5, 0.5, 0], ["Pt", "2g", 0, 0.5, 0.6509], ["Ga", "1c", 0.5, 0.5, 0.5], ["Ga", "2g", 0, 0.5, 0.8838], ["Bi", "1d", 0, 0, 0.5]], "relaxed_in": "r²SCAN", "starting_structure": "a calculated one from the Alexandria database"}, "ground_state": {"method": "r²SCAN", "program": "our DFT code", "energy_above_hull_meV_per_atom": 69, "magnetic_order": "none"}, "run_times": {"this_property": ["Our DFT code, r²SCAN single point with Bader charges (10 atoms, 432 k-points): 49 s on 4 vCPUs (AMD EPYC)."]}}